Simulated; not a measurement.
{"formula": "SrCaZnBi2", "space_group": "Cmc2_1", "property": "Seebeck coefficient against doping and temperature", "of": {"carriers": "electrons"}, "method": {"name": "Boltzmann equation at a constant relaxation time, on r²SCAN's bands with spin–orbit coupling and without rVV10", "program": "The DFT code and BoltzTraP2 26.3.1", "known_error": "In our tests on six undoped semimetals at 300 K, it had the wrong sign in four, and missed the measured coefficients by 9 to 177 μV/K. In later tests with the DFT code on ScAs and WSi₂, whose bands overlap by over 1 eV, it had the right signs, and missed their small coefficients by up to 7 μV/K. Our only test on a doped crystal whose bands overlap by over 0.1 eV in r²SCAN was Cu₃SbSe₄, which is really a semiconductor, and there it missed measured coefficients by up to 340 μV/K. Our checks add no k-points between the lines that a note describes, so a value can occasionally be off by several times what they show, above all where many bands cross near an edge, as in a supercell."}, "notes": ["Each mass is that of one parabolic band with as many electrons and the same conductivity or Seebeck coefficient. Those are of the electrons alone, and count the undoped crystal's own among them.", "The values without an axis are for grains of all orientations side by side.", "While one sign of carrier conducts, the coefficient depends on how the relaxation time changes with energy, and not on its length. The second set of values has scattering in proportion to the density of states, which in doped crystals missed measurements by more, nearly always falling short, and sometimes had the wrong sign. Among undoped semimetals it had the measured sign in CoSi, NbP, NbAs, TaAs and ScAs, but on r²SCAN's bands not in Fe₂VAl.", "Doping only moves the Fermi level in the static crystal's bands, which is crude at 10²¹ per cm³. Phonon drag and polarons are left out, and whether the crystal can be so doped or so heated isn't calculated.", "The remaining notes are on the crystal's structure and ground state.", "Without spin–orbit coupling, the gap in r²SCAN+rVV10 of a compound of Pb, Bi or Po can be far wider than the real one, as it is in PbTe and Bi₂Te₃.", "With spin–orbit coupling a gap in r²SCAN+rVV10 is usually too narrow, so it needn't be nearer the real one than the gap without."], "caution": "Some of these results are doubtful; see the notes after them.", "structure": {"cell": {"a": 4.693, "b": 17.901, "c": 7.327}, "sites": [["Sr", "4a", 0, 0.2024, 0], ["Ca", "4a", 0, 0.0142, 0.2841], ["Zn", "4a", 0, 0.4105, 0.124], ["Bi", "4a", 0, 0.1637, 0.5214], ["Bi", "4a", 0, 0.4341, 0.5093]], "relaxed_in": "r²SCAN+rVV10", "starting_structure": "a calculated one, made by putting other elements into a structure from the Materials Project or the Crystallography Open Database and relaxing it with the learned potential PET-OMat"}, "values": {"net_doping_per_cm3": [1e+18, 1e+19, 1e+20, 1e+21], "seebeck_coefficient_microvolt_per_K": {"300 K": [-10, -17, -53, -16], "600 K": [-18, -28, -80, -37], "900 K": [-22, -30, -85, -58]}, "seebeck_coefficient_with_scattering_by_density_of_states_microvolt_per_K": {"300 K": [-5, -15, -32, -8], "600 K": [-6, -12, -37, -3], "900 K": [-3, -6, -27, 2]}, "seebeck_coefficient_by_axis_microvolt_per_K": {"a": {"300 K": [-44, -49, -57, -18], "600 K": [-69, -75, -96, -38], "900 K": [-82, -88, -117, -57]}, "b": {"300 K": [30, 23, -39, -21], "600 K": [51, 44, -31, -61], "900 K": [67, 61, -2, -97]}, "c": {"300 K": [36, 31, -47, -6], "600 K": [43, 35, -52, -20], "900 K": [48, 41, -31, -41]}}, "conductivity_over_relaxation_time_1e18_per_ohm_m_s": {"300 K": [4.7, 4.8, 8.4, 48], "600 K": [6.3, 6.4, 9.2, 47], "900 K": [8.5, 8.6, 11, 45]}, "conductivity_over_relaxation_time_by_axis_1e18_per_ohm_m_s": {"a": {"300 K": [7.9, 8.4, 18, 120], "600 K": [11, 11, 19, 110], "900 K": [14, 15, 22, 100]}, "b": {"300 K": [2.6, 2.5, 3.1, 8.7], "600 K": [3.5, 3.4, 3.5, 9.9], "900 K": [4.7, 4.6, 4.2, 11]}, "c": {"300 K": [3.6, 3.5, 4.0, 20], "600 K": [4.7, 4.6, 4.9, 19], "900 K": [6.3, 6.2, 6.2, 18]}}, "undoped_seebeck_coefficient_microvolt_per_K": {"300 K": -9, "600 K": -17, "900 K": -22}, "undoped_seebeck_coefficient_with_scattering_by_density_of_states_microvolt_per_K": {"300 K": -4, "600 K": -6, "900 K": -2}, "undoped_seebeck_coefficient_by_axis_microvolt_per_K": {"a": {"300 K": -44, "600 K": -68, "900 K": -81}, "b": {"300 K": 31, "600 K": 52, "900 K": 68}, "c": {"300 K": 37, "600 K": 44, "900 K": 48}}, "undoped_conductivity_over_relaxation_time_1e18_per_ohm_m_s": {"300 K": 4.7, "600 K": 6.3, "900 K": 8.5}, "undoped_conductivity_over_relaxation_time_by_axis_1e18_per_ohm_m_s": {"a": {"300 K": 7.9, "600 K": 11, "900 K": 14}, "b": {"300 K": 2.6, "600 K": 3.5, "900 K": 4.7}, "c": {"300 K": 3.6, "600 K": 4.7, "900 K": 6.3}}, "undoped_carriers_of_each_sign_per_cm3": {"300 K": 2.8e+19, "600 K": 4.1e+19, "900 K": 6e+19}, "fermi_level_above_the_conduction_band_bottom_eV": {"300 K": [0.07, 0.08, 0.17, 0.54], "600 K": [0.07, 0.08, 0.17, 0.54], "900 K": [0.06, 0.07, 0.15, 0.51]}, "conductivity_mass_in_electron_masses": {"300 K": [0.33, 0.33, 0.35, 0.58], "600 K": [0.35, 0.35, 0.37, 0.6], "900 K": [0.38, 0.38, 0.4, 0.63]}, "seebeck_mass_in_electron_masses": {"300 K": [0.43, 0.43, 0.44, 0.54], "600 K": [0.45, 0.45, 0.48, 0.62], "900 K": [0.49, 0.49, 0.52, 0.66]}, "highest_power_factor_over_relaxation_time_1e10_W_per_m_K2_s": {"300 K": 3.1, "600 K": 10, "900 K": 19}, "doping_at_that_power_factor_per_cm3": {"300 K": 4e+20, "600 K": 4e+20, "900 K": 4e+20}, "seebeck_coefficient_at_that_power_factor_microvolt_per_K": {"300 K": -34, "600 K": -67, "900 K": -85}, "overlap_of_these_bands_eV": 0.14}, "ground_state": {"method": "r²SCAN+rVV10", "program": "dft", "energy_above_hull_meV_per_atom": 0, "magnetic_order": "none"}, "notes_on_the_results": {"notes": ["The undoped crystal's own electrons and holes change the coefficient by 10 μV/K or more up to 10¹⁹ per cm³ at 300 K, up to 10²⁰ at 600 K and up to 10²⁰ at 900 K, and the second set's often at heavier doping and lower temperature too. Those values hang on the overlap, and on giving electrons and holes the same relaxation time. r²SCAN can close a real gap. HSE06 gives these bands no gap.", "The bands have an overlap of 0.14 eV, against a gap of 0.29 eV without spin–orbit coupling. A narrow gap or an overlap can change much with the method, and these results with it.", "Within 0.3 eV of their bottom, the conduction bands have minima at the zone-boundary point k = (0, 1, 0) (one valley). Here k is in the reciprocal axes of the conventional cell. Valleys with a barrier of under 15 meV between them count as one. Where two bands cross, the interpolation can make the crossing look like a valley.", "The sums count the calculated bands' states within 1.2 eV of the band edges, with BoltzTraP2's limit on the Fermi function's argument (fd._FD_XMAX) set to 60. For the second set, our script finds the mean squared velocity at each energy in bins of 0.005 meV, on up to eight randomly shifted k-meshes.", "BoltzTraP2 interpolated the bands from 860 k-points that symmetry leaves distinct, and misses further points near the edges by about 1 meV. The crystal's lattice planes lie up to 9.0 Å apart, so each k-point near a band edge was put on a line of 16 across the zone, at right angles to those planes. As a check, the sums were repeated with lines of half as many, and with a Fourier series that is smoother from one line to the next, and on a coarser mesh of the interpolated bands, each time with other random shifts. That changes the given tables of Seebeck coefficients and conductivities by 2% or less, with a coefficient's size taken as at least 86 μV/K and at most 500.", "The undoped values hang on the overlap, and the coefficient above all on the assumption that electrons and holes have the same relaxation time.", "The highest power factor is sought among the dopings of 10¹⁷ to 10²¹ per cm³ that give the coefficient the carriers' own sign, and leave the Fermi level within 0.5 eV of the overlap. At 300, 600 and 900 K its coefficient is under 100 μV/K in size, so the carriers' own conduction of heat would leave a poor thermoelectric."]}, "run_times": {"this_property": ["r²SCAN single point, 2 runs (10 atoms): 12 s (36 k-points) and 30 s (160 k-points) on 4 vCPUs (AMD EPYC).", "r²SCAN single point with band energies (10 atoms, 120 k-points, bands at 102 k-points): 23 s on 16 vCPUs (AMD EPYC).", "r²SCAN single point with band energies, 3 runs (10 atoms, 120 k-points): from 23 s (bands at 22 k-points) to 34 s (bands at 14 k-points) on 4 vCPUs (AMD EPYC), summing to 80 s.", "r²SCAN+SOC single point with band energies, 4 runs (10 atoms, 60 k-points): from 29 s (bands at 37 k-points) to 95 s (bands at 156 k-points) on 16 vCPUs (AMD EPYC), summing to 4.5 min.", "r²SCAN+SOC single point with band energies, 2 runs (10 atoms, 60 k-points, bands at 231 k-points): 4.8 to 13 min each on 16 vCPUs (Intel Xeon).", "BoltzTraP2, band interpolation and Boltzmann transport, 4 runs (10 atoms, 14 bands): from 28 s to 54 s (both of those: 860 irreducible k-points) on 4 vCPUs (AMD EPYC), summing to 2.7 min.", "BoltzTraP2, band interpolation and search for valleys (10 atoms, 14 bands, 404 irreducible k-points): 11 s on 4 vCPUs (Intel Xeon).", "Together these used 6.4 vCPU-hours."]}}